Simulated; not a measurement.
{"fragment": "NiCp(NO)", "formula": "NiC5H5NO", "covered_by": "Ni*, 18 in the cell, or 15.6 a nm²", "abbreviations": {"Cp": "cyclopentadienyl, C5H5"}, "face": "NiSi₂(111)", "about": "Part of a network of reactions for the thermal atomic layer deposition of NiSi2 on itself. The slab was cut from the crystal at rev-vdW-DF2's lattice (a = 5.437 Å), and is 10.9 Å thick, with its lowest 50% of atoms held and Si outermost. In rev-vdW-DF2 it had the lowest surface energy of 18 endings of 9 low-index faces that aren't polar, each in its smallest cell, at chemical potentials midway between those of the film's equilibria with its two neighbouring solids. In rev-vdW-DF2's tests of this slab with Cl, CO and an adatom, a finer k-mesh than the energies' moved an energy of adsorption by up to 0.02 eV (2.5%), a wider cell (where the site was the same) by 0.009 eV (1.1%), and more held layers by 0.01 eV (1.2%), where the percentages are of those energies' mean size.", "method": "Plane-wave PAW DFT in our DFT code. rev-vdW-DF2 made the structures and vibrations, from starts that learned potentials proposed, and r²SCAN+rVV10, optB88-vdW and RPBE are single points on those structures. optB88-vdW is close kin to rev-vdW-DF2, so their agreement shows little. RPBE has no dispersion, so it binds large fragments too weakly, to the slab and to each other. A star marks what is adsorbed. Energies are electronic, with no zero-point energy unless they say so. PET-MAD ran with D3 dispersion. The slab is Ni36Si72, with its lowest 54 atoms held, in a cell of 1.15 nm² by 30 Å, with a dipole correction. Its k-mesh is 2×2 shifted for structures and 3×3 shifted for energies, which are extrapolated from a Gaussian smearing of 0.2 eV. Each energy had a search for lower electronic states. rev-vdW-DF2's also tested for a magnet, and the other methods have spin only where it found one. But r²SCAN+rVV10, which favours magnets, was tried with spin on this layer in any case. In a bond or a structure the slab's atoms are marked (s) and the layer's (l), and z is from the slab's highest atom under the layer alone. Atoms count as bonded within 1.22 times the sum of their covalent radii plus 0.1 Å, and hollows of different stacking aren't told apart. Wavenumbers are with the slab held still, so by the reduced mass the stretch of a bond to one of its atoms is too low, by up to about half where that atom is much the lighter. The layer is held still too, so the stretch of a heavy atom's bond to one of its light atoms can be several times too low. The layer serves as the surface. Its atoms stay near their places in the lowest arrangement found in which all touch the slab, and none of the slab's moves by over about 1.8 Å. Each energy is taken against that layer alone. Whatever the equation names is added to the whole layer. Whether such a layer would form, or last at a process's temperature, isn't tested here.", "the_layer_alone_in_rev-vdW-DF2": {"copies_by_their_bonds": {"Ni to 3 Ni and 4 Si": 9, "Ni to 1 Ni and 3 Si": 9}, "contacts_of_bonding_length_between_copies": {"Ni–Ni": 27}, "it_rebuilds_the_face": "It moves atoms of the slab by up to about 1.4 Å."}, "known_errors": ["Against 9 binding energies of H, O and small molecules on Ru, Rh and Ir, derived from measurements, the mean absolute error was 0.33 eV (29% of the mean size) in rev-vdW-DF2, 0.49 (43%) in r²SCAN+rVV10, 0.33 (29%) in optB88-vdW and 0.29 (25%) in RPBE. In rev-vdW-DF2, all of them were too strong. RPBE's error is mostly that of NH₃ and two alkanes, which it binds too weakly or not at all. In rev-vdW-DF2, 7 differences between them of over 0.2 eV (0.61 on average) were 25% off, and 100% had the right sign. So rev-vdW-DF2 missed our pass mark (0.2 eV and 25%, with differences under 50% off and 85% right in sign). Trends between faces are barely tested. No measured case had a halogen, a precursor or a large ligand, or was on Mo or a compound.", "In all 26 whole reactions that were checked against tabulated enthalpies (of metal halides, carbonyls and RuO₄), all four methods put the way from the gaseous precursor to the film too far uphill, by a mean 1.6 to 1.9 eV a molecule (47% to 57% of the mean size). Their spread doesn't show this error, and how it's shared among the steps is unknown.", "That check is of clean faces. Among spectators only two values were checked, water's binding among O on Ru and CO's barrier to burning among O on Rh (with 0.44 of a layer, against the measured 0.5), and the mean absolute error was 0.18 eV (20% of the mean size) in rev-vdW-DF2, 0.33 (37%) in r²SCAN+rVV10, 0.18 (21%) in optB88-vdW and 0.27 (30%) in RPBE. These are too few for a pass.", "A lower arrangement may exist. A fragment that is no step's reactant has seldom had such a start.", "Of 161 random states and tops on covered faces, a search twice as long from another seed found one lower by over 0.1 eV for 29 (18%), by 1.12 eV at most, and only a higher one for 25. It found one for 1 of the 2 that had none.", "In 14 random cases with no spin in the narrower cells, VASP's r²SCAN+rVV10 gave the saddles' heights over their two ends within 0.008 eV of this program's on average (1.0% of their mean size), and 0.04 eV at worst."], "search": "The learned potential PET-MAD relaxed 112 starts, and then 96 changes to the lowest. The starts brought the free molecule down onto the layer, and as that could bond its centre to the surface, 72 more were docked. Another learned potential relaxed the lowest again, with more starts. DFT relaxed 5 of the proposed structures.", "reaction": "NiCp(NO)(g) → NiCp(NO)*", "its_energy_eV": {"covered": {"rev-vdW-DF2": -2.58, "r²SCAN+rVV10": -3.02, "optB88-vdW": -2.44, "RPBE": -0.86, "range": "2.16 eV, 97% of their mean size (0.58 eV without RPBE)", "signs": "agree"}, "clean": {"rev-vdW-DF2": -1.54, "r²SCAN+rVV10": -1.83, "optB88-vdW": -1.71, "RPBE": -0.19}}, "rise_from_the_clean_face_eV": {"rev-vdW-DF2": -1.04, "r²SCAN+rVV10": -1.19, "optB88-vdW": -0.73, "RPBE": -0.66, "range": "0.53 eV, 59% of their mean size (0.46 eV without RPBE)", "signs": "agree"}, "in_rev-vdW-DF2": {"bonded": "Ni to 4 Ni and 2 Si; C to 1 Ni (×3); H to 1 Ni; N to 1 Ni", "bonded_on_the_clean_face": "Ni to 1 Si; N to 1 Ni and 1 Si; O to 1 Si", "bonds_to_the_slab_Å": {"Ni1–Ni(l)": [2.33, 2.45, 2.57, 2.58], "Ni1–Si(s)": [2.66, 2.71], "C2–Ni(l)": [2.09], "H3–Ni(l)": [1.8], "C4–Ni(l)": [2.17], "C10–Ni(l)": [2.17], "N12–Ni(l)": [1.82]}, "own_bonds_Å": {"C2–C4": 1.46, "Ni1–C6": 2.05, "C4–C6": 1.45, "Ni1–C8": 2.06, "C6–C8": 1.44, "C2–C10": 1.46, "C8–C10": 1.45, "Ni1–N12": 1.79, "N12–O13": 1.19}, "bader_charge_e": -0.4, "bader_charges_e": {"Ni1": 0.36, "C2": -0.15, "C4": -0.12, "C6": -0.11, "C8": -0.11, "C10": -0.12, "N12": -0.03, "O13": -0.39}, "work_function_eV": {"the_layer_alone": 4.96, "with_it": 4.5}, "wavenumbers_cm-1": "35 84 112 124 147 154 173 204 224 284 302 383 445 511 571 577 698 719 769 775 783 856 870 878 972 991 1017 1038 1179 1260 1300 1336 1354 1614 2581 3077 3078 3099 3111", "structure_Å": "Ni1 0.00 0.00 1.78; C2 2.80 1.64 2.19; H3 3.77 2.20 2.38; C4 2.71 0.22 2.53; H5 3.60 -0.39 2.71; C6 1.45 0.02 3.22; H7 1.24 -0.84 3.86; C8 0.73 1.27 3.22; H9 -0.12 1.51 3.85; C10 1.53 2.26 2.53; H11 1.44 3.33 2.71; N12 -1.46 -0.76 2.46; O13 -2.01 -0.95 3.50; Si(s) 0.28 -2.03 0.07; Si(s) -1.63 1.28 0.02; Ni(l) 0.22 0.13 -0.66; Ni(l) 2.19 -0.79 0.68; Ni(l) 0.39 2.30 0.68; Ni(l) -1.80 -1.01 0.68; Ni(l) 3.97 2.31 0.59"}, "notes": ["NiCp(NO)* is bound differently on the clean face (Ni to 1 Si; N to 1 Ni and 1 Si; O to 1 Si), so the two faces' values are of unlike states."], "run_times": ["a search for a fragment's layers with the learned potential PET-MAD (135 atoms): 3,081 s on 16 vCPUs (AMD EPYC).", "anneals by molecular dynamics, and relaxations with a learned potential, and not DFT (126 atoms): 50 s on one shared H100.", "relaxations with a learned potential, and not DFT, 2 runs (126 to 139 atoms): 1 to 25 s each on one shared H100.", "rev-vdW-DF2 relaxation of a slab in our DFT code, 8 runs (126 to 139 atoms): 175 to 953 s each on 16 vCPUs (AMD EPYC, Intel Xeon).", "rev-vdW-DF2 single point on a slab in our DFT code, with a search for lower electronic states, 4 runs (126 to 139 atoms): 41 to 895 s each on 16 vCPUs (AMD EPYC, Intel Xeon).", "a search for a fragment's poses with the learned potential PET-MAD (139 atoms): 1,895 s on 16 vCPUs (AMD EPYC).", "r²SCAN+rVV10 single point on a slab in our DFT code, with a search for lower electronic states, 2 runs (126 to 139 atoms): 452 to 618 s each on 16 vCPUs (Intel Xeon).", "optB88-vdW single point on a slab in our DFT code, with a search for lower electronic states, 2 runs (126 to 139 atoms): 110 to 178 s each on 16 vCPUs (Intel Xeon).", "RPBE single point on a slab in our DFT code, with a search for lower electronic states, 2 runs (126 to 139 atoms): 60 to 82 s each on 16 vCPUs (AMD EPYC, Intel Xeon).", "r²SCAN+rVV10 single point on a slab in our DFT code, with a search for lower electronic states, 2 runs (126 to 139 atoms): 378 to 729 s each on 32 vCPUs (AMD EPYC, Intel Xeon).", "rev-vdW-DF2 force constants of an adsorbate by finite differences in our DFT code, 3 runs (139 atoms): 1,116 to 1,697 s each on 16 vCPUs (Intel Xeon)."]}